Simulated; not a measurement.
{"formula": "BaTiO3", "space_group": "P4mm", "property": "a dopant's or impurity's charge states, levels and formation energy", "of": {"defect": "Pd on Ti's site"}, "series": ["Guests on Ti's site in BaTiO3 (P4mm)", "Pd on Ti's site in different crystals"], "results": {"r²SCAN": {"method": {"name": "r²SCAN supercell at one k-point, searched from several starting structures in PBEsol, corrected for its size, and set against HSE06's band edges, with the energies of the states that are stable or nearly so from a larger supercell of 130 atoms", "program": "VASP 6.6.1 for the supercells and the alignment of the band edges, and our DFT code for the host's permittivities, gap in HSE06 and competing phases, with our own scripts for the search, the relaxations and the size correction", "known_error": "As it's run here, against 33 measured levels of 4d and 5d metals on a site (21 in Si or Ge), this method was 0.18 eV off on average, or 14% of the gap (35% at worst), and mostly too high, where guessing mid-gap is 26% off. Any that it didn't find in the gap (5) count as at its edge. That passed our mark. The tests of the method as it's run here weren't blind: the calculation, and our rules for which values count, were refined after results on those cases had been seen, though nothing was fitted to them. Formation energies were checked only for 8 interstitial 3d metals in Si, and were 0.43 eV (16%) from measured ones on average, and mostly too low.", "formation_energies": "They are VASP's, all raised by 0.08 eV, which is our DFT code's difference from it on single points at a charge of 0, each with its own elements. That is because VASP's PAW files here are lighter."}, "values": {"host_band_gap_in_HSE06_eV": 3.31, "stable_charges": [0, -1, -2, -3], "further_charges_may_be_stable": true, "transition_levels": [{"charges": "0/-1", "above_valence_band_eV": 1.79, "below_conduction_band_eV": 1.52}, {"charges": "-1/-2", "above_valence_band_eV": 2.05, "below_conduction_band_eV": 1.26}, {"charges": "-2/-3", "above_valence_band_eV": 3.1, "below_conduction_band_eV": 0.21}], "formation_energy_with_fermi_level_at_valence_band_top_eV": {"0": 0.52, "-1": 2.31, "-2": 4.36, "-3": 7.45, "-4": 11.04}, "formation_energy_with_fermi_level_in_mid_gap_eV": 0.52, "growth_for_these_energies": {"favours_the_defect": "most", "chemical_potentials_from_elements_at_0_K_eV": {"Pd": -0.08, "Ti": -8.63}, "in_equilibrium_with": ["O₂ gas at 1000 K and 1 bar", "solid PdO from the Materials Project", "solid Ba₄PdTi₂O₁₀ (structure by analogy)"]}, "unpaired_electrons": {"0": 0, "-1": 1, "-2": 2, "-3": 1}, "capture_of_a_carrier": {"charge_before": -1, "captures": "hole", "zero_phonon_line_eV": 1.79, "relaxation_energy_eV": 0.94, "mean_phonon_energy_meV": 60, "huang_rhys_factor": 15.7, "classical_barrier_to_nonradiative_capture_eV": 0.19, "emission_peak_if_radiative_eV": 0.84, "emission_width_at_300_K_eV": 0.62}}, "bader_charges": {"method": "Bader's partition of r²SCAN's density in our DFT code, on VASP's structures and spins, in units of e. They are usually much smaller than formal charges.", "by_the_cell's_charge": {"0": {"guest": 1.48, "atom_that_it_replaces": 2.3, "nearest_neighbours": [{"element": "O", "count": 6, "mean_charge": -1.17, "in_the_perfect_crystal": -1.29}]}, "−1": {"guest": 1.28, "atom_that_it_replaces": 2.3, "nearest_neighbours": [{"element": "O", "count": 6, "mean_charge": -1.21, "in_the_perfect_crystal": -1.29}]}, "−2": {"guest": 1.08, "atom_that_it_replaces": 2.3, "nearest_neighbours": [{"element": "O", "count": 6, "mean_charge": -1.23, "in_the_perfect_crystal": -1.29}]}, "−3": {"guest": 0.72, "atom_that_it_replaces": 2.3, "nearest_neighbours": [{"element": "O", "count": 6, "mean_charge": -1.23, "in_the_perfect_crystal": -1.29}]}}}, "second_code": {"method": "Our DFT code repeated the stable states in r²SCAN as single points on VASP's structures and spins, with its own PAW files and its own energies of the elements. It then searched each for a lower electronic state, with the spin free and the atoms held. The structures, the band edges, any change in a larger supercell and any hydrogen-like estimate are taken from the first calculation, so those aren't checked.", "levels_above_valence_band": {"(0/−1)": {"VASP_eV": 1.79, "dft_eV": 1.8, "difference_as_percent_of_the_gap": 0.5}, "(−1/−2)": {"VASP_eV": 2.05, "dft_eV": 2.01, "difference_as_percent_of_the_gap": -1.1}, "(−2/−3)": {"VASP_eV": 3.1, "dft_eV": 3.07, "difference_as_percent_of_the_gap": -0.8}}, "formation_energy_from_the_elements_in_mid_gap": {"VASP_eV": 8.98, "dft_eV": 9.06, "difference_as_percent": 0.8}, "search_by_charge": {"0": "It found no state more than 0.05 eV lower.", "−1": "It found no state more than 0.05 eV lower.", "−2": "It found no state more than 0.05 eV lower.", "−3": "It found no state more than 0.05 eV lower."}}, "g0w0": {"method": "Our DFT code ran G₀W₀ from r²SCAN, without spin–orbit coupling, on the host's own cell, with a k-mesh of 4×4×4, and on the defect's closed shells, with the supercell's 60 sites and one k-point. A closed shell's quasiparticle gives the level with the atoms held, and our own code corrects that for the cell's size, taking its charge as a point. VASP's energy of the relaxation that follows is added where an electron leaves, and subtracted where one arrives. A level that takes several electrons at once is the mean of its steps. These levels weren't converged in the cell's size or checked against measurements, and a d or f level can depend strongly on the functional from which G₀W₀ starts.", "host's_gap_eV": 3.32, "levels": {"(0/−1)": {"r²SCAN's_level_as_percent_of_HSE06's_gap": 54, "G₀W₀'s_level_above_its_valence_band_eV": 1.65, "as_percent_of_its_gap": 50, "steps": [{"from_charge": 0, "to_charge": -1, "G₀W₀'s_level_with_the_atoms_held_eV": 2.81, "r²SCAN's_relaxation_energy_eV": 1.17, "change_in_a_larger_supercell_eV": 0.01}]}}}}, "HSE06": {"method": {"name": "HSE06 supercell at one k-point, with the atoms relaxed from where r²SCAN left them after a search in PBEsol, and corrected for its size, with r²SCAN's changes of energy in a larger supercell of 130 atoms", "program": "Our DFT code, after the semilocal runs in VASP 6.6.1, with our own scripts for the search, the relaxations and the size correction", "known_error": "As it's run here, against 33 measured levels of 4d and 5d metals on a site (21 in Si or Ge), this method was 0.12 eV off on average, or 10% of the gap (32% at worst), and mostly too high, where guessing mid-gap is 26% off. Any that it didn't find in the gap (6) count as at its edge. That passed our mark. The tests of the method as it's run here weren't blind: the calculation, and our rules for which values count, were refined after results on those cases had been seen, though nothing was fitted to them."}, "values": {"host_band_gap_eV": 3.35, "stable_charges": [0, -1, -2, -3], "further_charges_may_be_stable": true, "transition_levels": [{"charges": "0/-1", "above_valence_band_eV": 1.55, "below_conduction_band_eV": 1.8}, {"charges": "-1/-2", "above_valence_band_eV": 1.71, "below_conduction_band_eV": 1.64}, {"charges": "-2/-3", "above_valence_band_eV": 2.86, "below_conduction_band_eV": 0.48}], "capture_of_a_carrier": {"charge_before": -2, "captures": "hole", "zero_phonon_line_eV": 1.71, "relaxation_energy_eV": 1.05, "mean_phonon_energy_meV": 76, "huang_rhys_factor": 13.8, "classical_barrier_to_nonradiative_capture_eV": 0.1, "emission_peak_if_radiative_eV": null, "emission_width_at_300_K_eV": null}}}, "DD-RSH-CAM": {"method": {"name": "DD-RSH-CAM supercell at one k-point, with the atoms relaxed from where r²SCAN left them after a search in PBEsol, and corrected for its size, with r²SCAN's changes of energy in a larger supercell of 130 atoms", "program": "Our DFT code, after the semilocal runs in VASP 6.6.1, with our own scripts for the search, the relaxations and the size correction", "known_error": "As it's run here, against 31 measured levels of 4d and 5d metals on a site (21 in Si or Ge), this method was 0.17 eV off on average, or 13% of the gap (32% at worst), and mostly too high, where guessing mid-gap is 25% off. Any that it didn't find in the gap (6) count as at its edge. That passed our mark. It gave no value for 2 more. The tests of the method as it's run here weren't blind: the calculation, and our rules for which values count, were refined after results on those cases had been seen, though nothing was fitted to them."}, "values": {"host_band_gap_eV": 4.31, "stable_charges": [0, -2, -3], "further_charges_may_be_stable": true, "transition_levels": [{"charges": "0/-2", "above_valence_band_eV": 1.74, "below_conduction_band_eV": 2.58}, {"charges": "-2/-3", "above_valence_band_eV": 3.44, "below_conduction_band_eV": 0.87}]}}}, "agreement": "The functionals r²SCAN, HSE06 and DD-RSH-CAM agree that this defect can turn negative (an acceptor level), but not on its charges: in r²SCAN and HSE06 it is stable at a charge of 0, −1, −2 and −3; in DD-RSH-CAM at 0, −2 and −3. A level counts here however deep it is, and needn't dope the crystal. Further charges may be stable in each. Of the levels that can be compared, (−2/−3) differs most: r²SCAN, HSE06 and DD-RSH-CAM put it 94%, 85% and 80% of the way up their gaps, and differ by 14% of the gap. These results aren't independent: the hybrids start from r²SCAN's structures and spins, or from each other's, and try no other charge, and r²SCAN takes HSE06's band edges.", "formation_energy_from_the_elements_in_mid_gap": {"about": "The guest comes from its element at 0 K, and any atom that it replaces returns to its own, so no compound limits their chemical potentials. The Fermi level is in the middle of HSE06's gap, and each method has its own lowest charge there. The elements have r²SCAN's structures and magnetic orders in each method, but for weak moments and moves worth under 0.05 eV, and any change that r²SCAN found in a larger supercell is added in each. Unless it's noted otherwise, the r²SCAN and rev-vdW-DF2 values are VASP's, shifted by our DFT code's difference from it on single points in r²SCAN. The HSE06 value comes from the same code and supercells as its levels, with no dispersion forces. The rev-vdW-DF2 value comes from single points in VASP on r²SCAN's structures and spins, at each charge within 0.5 eV of the lowest in r²SCAN. HSE06's and rev-vdW-DF2's formation energies haven't been checked against measurements. The charge in mid-gap is 0 in r²SCAN, −1 in HSE06, 0 in rev-vdW-DF2. HSE06's value rests on elemental Pd and Ti, and a hybrid is poorly suited to a metal with partly filled d bands.", "r²SCAN": {"program": "VASP, shifted towards our DFT code", "charge": 0, "energy_eV": 9.06}, "HSE06": {"program": "our DFT code", "charge": -1, "energy_eV": 9.17, "by_charge_with_fermi_level_at_valence_band_top_eV": {"0": 9.29, "−1": 10.84, "−2": 12.55, "−3": 15.41}}, "rev-vdW-DF2": {"program": "VASP, shifted towards our DFT code", "charge": 0, "energy_eV": 8.72}, "agreement": {"on_the_sign": "they agree", "spread_eV": 0.45, "spread_as_percent_of_the_mean_size": 5}}, "explaining_quantities": {"about": "These are for the first supercell, and the charges that came out stable, except those whose energy is only an estimate. Each functional relaxes from the last one's structure, and stops once it's predicted to gain under 8 meV more (16 in r²SCAN, after its first step), so distances may be a few hundredths of an Å off its own minimum, or still the last one's. One k-point can split bonds that should be equal, by as much as 6% for a soft centre in a narrow gap, and so a splitting of that size doesn't show a real distortion. A guest's move off its site may be false too. Orbitals are Kohn–Sham ones at the supercell's one k-point, which misses the band edges, and count from that functional's own valence-band top with no correction for the cell's charge, so they aren't transition levels. The nearest atoms needn't all be bonded.", "host_band_edges_on_r²SCAN's_structure_with_the_mean_potentials_aligned": {"r²SCAN": {"valence_band_top_eV": 0.0, "conduction_band_bottom_eV": 2.18}, "HSE06": {"valence_band_top_eV": -0.72, "conduction_band_bottom_eV": 2.58}}, "r²SCAN": {"moments_and_shares": "within VASP's atomic spheres", "nearest_atoms_of_the_replaced_atom_Å": {"O": [1.85, 1.99, 1.99, 1.99, 2.0, 2.27]}, "by_charge": {"0": {"nearest_atoms_Å": {"O": [2.0, 2.02, 2.02, 2.03, 2.03, 2.11]}, "guest_off_its_site_Å": 0.14, "largest_move_of_a_host_atom_Å": 0.06, "the_cell's_moment_μB": 0, "highest_filled_orbital": {"eV": -0.22, "percent_on_the_guest": 3}, "lowest_empty_orbital": {"eV": 1.7, "percent_on_the_guest": 46}}, "-1": {"nearest_atoms_Å": {"O": [2.03, 2.04, 2.05, 2.05, 2.24, 2.27]}, "guest_off_its_site_Å": 0.1, "largest_move_of_a_host_atom_Å": 0.29, "the_cell's_moment_μB": 1, "moment_on_the_guest_μB": 0.62, "highest_filled_orbital": {"eV": 0.56, "percent_on_the_guest": 46}, "lowest_empty_orbital": {"eV": 1.74, "percent_on_the_guest": 48}}, "-2": {"nearest_atoms_Å": {"O": [2.15, 2.15, 2.16, 2.16, 2.23, 2.25]}, "guest_off_its_site_Å": 0.1, "largest_move_of_a_host_atom_Å": 0.28, "the_cell's_moment_μB": 2, "moment_on_the_guest_μB": 1.32, "highest_filled_orbital": {"eV": 0.94, "percent_on_the_guest": 49}, "lowest_empty_orbital": {"eV": 2.34, "percent_on_the_guest": 62}}, "-3": {"nearest_atoms_Å": {"O": [2.14, 2.16, 2.17, 2.19, 2.34, 2.43]}, "guest_off_its_site_Å": 0.07, "largest_move_of_a_host_atom_Å": 0.43, "the_cell's_moment_μB": 1, "moment_on_the_guest_μB": 0.77, "highest_filled_orbital": {"eV": 2.22, "percent_on_the_guest": 68}, "lowest_empty_orbital": {"eV": 2.75, "percent_on_the_guest": 1}}}}, "HSE06": {"moments_and_shares": "Hirshfeld's and Voronoi's, in our DFT code", "nearest_atoms_of_the_replaced_atom_Å": {"O": [1.8, 1.98, 1.99, 2.0, 2.0]}, "by_charge": {"0": {"nearest_atoms_Å": {"O": [1.96, 2.01, 2.02, 2.02, 2.03, 2.11]}, "guest_off_its_site_Å": 0.16, "largest_move_of_a_host_atom_Å": 0.07, "the_cell's_moment_μB": 0, "highest_filled_orbital": {"eV": -0.24, "percent_on_the_guest": 0}, "lowest_empty_orbital": {"eV": 2.97, "percent_on_the_guest": 42}}, "-1": {"nearest_atoms_Å": {"O": [2.03, 2.04, 2.05, 2.05, 2.22, 2.3]}, "guest_off_its_site_Å": 0.11, "largest_move_of_a_host_atom_Å": 0.32, "the_cell's_moment_μB": 1, "moment_on_the_guest_μB": 0.63, "highest_filled_orbital": {"eV": 0.29, "percent_on_the_guest": 35}, "lowest_empty_orbital": {"eV": 2.91, "percent_on_the_guest": 46}}, "-2": {"nearest_atoms_Å": {"O": [2.17, 2.17, 2.17, 2.18, 2.22, 2.28]}, "guest_off_its_site_Å": 0.1, "largest_move_of_a_host_atom_Å": 0.32, "the_cell's_moment_μB": 2, "moment_on_the_guest_μB": 1.37, "highest_filled_orbital": {"eV": 0.58, "percent_on_the_guest": 41}, "lowest_empty_orbital": {"eV": 3.59, "percent_on_the_guest": 59}}, "-3": {"nearest_atoms_Å": {"O": [2.17, 2.19, 2.2, 2.21, 2.38, 2.44]}, "guest_off_its_site_Å": 0.1, "largest_move_of_a_host_atom_Å": 0.49, "the_cell's_moment_μB": 1, "moment_on_the_guest_μB": 0.77, "highest_filled_orbital": {"eV": 2.02, "percent_on_the_guest": 69}, "lowest_empty_orbital": {"eV": 3.95, "percent_on_the_guest": 0}}}}, "DD-RSH-CAM": {"moments_and_shares": "Hirshfeld's and Voronoi's, in our DFT code", "nearest_atoms_of_the_replaced_atom_Å": {"O": [1.78, 1.98, 1.99, 2.0, 2.01]}, "by_charge": {"0": {"nearest_atoms_Å": {"O": [1.93, 2.0, 2.02, 2.02, 2.03, 2.12]}, "guest_off_its_site_Å": 0.18, "largest_move_of_a_host_atom_Å": 0.08, "the_cell's_moment_μB": 0, "highest_filled_orbital": {"eV": -0.23, "percent_on_the_guest": 0}, "lowest_empty_orbital": {"eV": 3.94, "percent_on_the_guest": 43}}, "-2": {"nearest_atoms_Å": {"O": [2.18, 2.18, 2.18, 2.19, 2.23, 2.28]}, "guest_off_its_site_Å": 0.11, "largest_move_of_a_host_atom_Å": 0.35, "the_cell's_moment_μB": 2, "moment_on_the_guest_μB": 1.46, "highest_filled_orbital": {"eV": 0.05, "percent_on_the_guest": 31}, "lowest_empty_orbital": {"eV": 4.75, "percent_on_the_guest": 58}}, "-3": {"nearest_atoms_Å": {"O": [2.2, 2.21, 2.22, 2.23, 2.41, 2.45]}, "guest_off_its_site_Å": 0.1, "largest_move_of_a_host_atom_Å": 0.52, "the_cell's_moment_μB": 1, "moment_on_the_guest_μB": 0.81, "highest_filled_orbital": {"eV": 1.85, "percent_on_the_guest": 69}, "lowest_empty_orbital": {"eV": 4.94, "percent_on_the_guest": 0}}}}}, "structure": {"host": {"relaxed_in": "r²SCAN", "relaxed_by": "our DFT code", "cell": {"a": 3.972, "c": 4.113}, "sites": [["Ba", "1a", 0, 0, 0], ["Ti", "1b", 0.5, 0.5, 0.4818], ["O", "1b", 0.5, 0.5, 0.0394], ["O", "2c", 0.5, 0, 0.5223]], "starting_structure": "a measured one from the Crystallography Open Database"}, "defect_in_r²SCAN": {"supercell_vectors_Å": [[-3.972, -7.944, -4.113], [3.972, -7.944, 4.113], [-7.944, 3.972, 4.113]], "the_16_nearest_atoms_from_the_guest_by_charge_Å": {"0": [["O", 0.01, 0.0, -2.0], ["O", -2.02, 0.0, 0.02], ["O", 0.01, -2.02, 0.01], ["O", 0.01, 2.03, 0.01], ["O", 2.03, 0.02, 0.01], ["O", 0.0, 0.01, 2.11], ["Ba", 1.97, -1.98, 1.99], ["Ba", 1.97, 1.98, 1.99], ["Ba", -1.99, 1.98, 2.0], ["Ba", -1.99, -1.98, 2.0], ["Ba", -1.97, -1.95, -2.09], ["Ba", 1.96, -1.96, -2.1], ["Ba", -1.98, 1.96, -2.09], ["Ba", 1.96, 1.96, -2.1], ["Ti", 3.99, -0.01, -0.14], ["Ti", -0.01, -3.99, -0.13]], "-1": [["O", -2.03, 0.0, 0.03], ["O", 2.04, 0.01, 0.02], ["O", 0.01, -2.05, 0.02], ["O", 0.01, 2.05, 0.03], ["O", 0.01, 0.0, -2.24], ["O", 0.0, 0.0, 2.27], ["Ba", 1.96, -1.97, 2.02], ["Ba", 1.96, 1.98, 2.03], ["Ba", -1.97, 1.98, 2.04], ["Ba", 1.96, 1.96, -2.08], ["Ba", -1.98, -1.96, -2.07], ["Ba", -1.99, -1.98, 2.04], ["Ba", -1.98, 1.96, -2.07], ["Ba", 1.97, -1.96, -2.09], ["Ti", 3.98, -0.01, -0.11], ["Ti", 0.0, -3.98, -0.1]], "-2": [["O", -2.15, 0.01, 0.06], ["O", 2.15, 0.0, 0.03], ["O", 0.0, -2.16, 0.03], ["O", 0.01, 2.16, 0.04], ["O", 0.0, 0.0, -2.23], ["O", -0.01, -0.01, 2.25], ["Ba", 1.97, -1.97, 2.01], ["Ba", 1.96, 1.98, 2.02], ["Ba", -1.96, 1.98, 2.02], ["Ba", -1.98, -1.99, 2.02], ["Ba", -1.97, -1.97, -2.06], ["Ba", -1.97, 1.97, -2.06], ["Ba", 1.97, 1.97, -2.06], ["Ba", 1.97, -1.97, -2.07], ["Ti", -3.98, 0.01, -0.09], ["Ti", 3.99, -0.01, -0.12]], "-3": [["O", 2.14, -0.01, 0.09], ["O", -0.02, 2.16, 0.09], ["O", -0.02, -2.17, 0.06], ["O", -2.19, 0.02, 0.12], ["O", -0.09, -0.02, -2.33], ["O", -0.11, -0.05, 2.42], ["Ba", 1.92, 1.94, -2.01], ["Ba", 1.91, 1.94, 2.04], ["Ba", 1.92, -1.96, 2.04], ["Ba", 1.93, -1.96, -2.03], ["Ba", -1.98, 1.94, -2.02], ["Ba", -1.99, -1.96, -2.02], ["Ba", -1.97, 1.95, 2.06], ["Ba", -1.99, -1.96, 2.05], ["Ti", 3.96, -0.02, -0.07], ["Ti", -0.03, 3.98, -0.04]]}}}, "notes": {"on all the methods": ["By its imaginary polar vibration the perfect crystal would distort at 0 K, and these numbers are for the undistorted form.", "Charges from 0 to −4 were calculated, in a supercell of 60 atoms whose images lie 9.8 Å apart. There, at one mean-value k-point, away from Γ, VASP relaxed 40 defect structures with PBEsol, and then, with r²SCAN, the best at each charge that the defect held. A relaxation stops, often at its first step in the second functional, once it is predicted to gain under 4 meV more in the first or 8 meV in the second (16 after its first step), and that gain is counted. One that runs out of steps may have up to 50 meV left. The size correction (after Kumagai and Oba) uses a static permittivity taken as 21 to over 200 by axis. In our DFT code's perturbation theory with r²SCAN a polar vibration is imaginary, at 130i cm⁻¹, so the crystal has no static permittivity of its own, and that vibration is taken as real and very soft. Of the structures in PBEsol, 20 began from random distortions, at charges of 0, −1, −2, −3 and −4. Where PBEsol left other forms near the best there, the lowest few were relaxed in r²SCAN too. That stage found no clearly lower state that is counted.", "Only the nearest neighbours are listed, so longer bonds may be left out.", "Every value leaves out spin–orbit coupling, which in r²SCAN hardly changes the host's gap.", "The host was relaxed with its symmetry kept. On a coarser k-mesh that both codes took, VASP's gap with the supercell's PAW files differs from our DFT code's in HSE06 by −0.095 eV (−2.9%), and in DD-RSH-CAM by −0.104 eV (−2.4%). The conduction-band bottom is set by our DFT code's gap, so depths below it from VASP's cells would change by as much against VASP's own.", "DD-RSH-CAM's share of exact exchange comes from the electronic permittivity in r²SCAN, and wasn't made self-consistent. Fitted to the screening in the random-phase approximation on r²SCAN's bands, its inverse range is 1.45 Å⁻¹.", "The search can still miss a lower structure. In 91 settled defects of a random sample, twelve further random starting structures at each charge that they held lowered the least energy at some Fermi level by over 0.1 eV in 11, in r²SCAN's first supercell. The median of those falls was 0.4 eV (17% of the gap), and the largest 1.9 eV. Counting unstable charges too, 27 of 424 states fell by over 0.1 eV. This record's values include no such further random structures.", "To scale any error here, 0.1 eV is 3% of this crystal's gap in HSE06. The tests and other runs of ours that the methods' notes cite mostly used earlier builds of the programs."], "on r²SCAN": ["Aligned by the mean electrostatic potential, HSE06's valence-band top lies 0.73 eV below r²SCAN's, and its conduction-band bottom 0.40 eV above r²SCAN's, whose gap is 2.18 eV with the supercell's settings. Unless it is said below, a deep level stays put while those edges move, so its depth changes by that edge's shift.", "With r²SCAN, VASP also relaxed the states that are stable or nearly so in a larger supercell, of 130 atoms whose images lie 12.6 Å apart, and corrected them likewise. That changed their energies by −0.02 eV at 0, −0.01 eV at −1, +0.03 eV at −2 and +0.10 eV at −3. One more state was run in that cell, but at a charge of −4, a carrier that was held in the first cell didn't stay localised there by our test, which can be too strict, so its energy is less sure. The results include those changes, while the structures and the relaxation that follows a capture are the first cell's. Any other charge takes the change of the nearest one that was repeated. Counting from the valence-band top, the first cell alone gave (0/−1) at 1.78 eV; (−1/−2) at 2.01 eV; (−2/−3) at 3.03 eV.", "At a charge of −2, with two unpaired electrons and 63% of the atoms' spin on one Pd, it has 6 O at 2.15 to 2.25 Å, where Ti had 6 O at 1.82 to 2.29 Å. At a charge of −3, with one unpaired electron and 67% of the atoms' spin on one Pd, it has 6 O at 2.14 to 2.43 Å, where Ti had 6 O at 1.82 to 2.29 Å. At a charge of −1, with one unpaired electron and 59% of the atoms' spin on one Pd, it has 6 O at 2.03 to 2.27 Å, where Ti had 6 O at 1.82 to 2.29 Å. At a charge of 0, it has 6 O at 2.00 to 2.11 Å, where Ti had 6 O at 1.82 to 2.29 Å.", "At a charge of −1 the defect can capture a hole from the valence-band top, which frees 1.79 eV. The atoms then move, by 1.7 amu^½ Å in mass-weighted distance, and give 0.94 eV to phonons, so the emission peaks at 0.84 eV. Of that relaxation, 0.27 eV is the correction for the cell's size, mostly for the ions' polarisation beyond it. The motion and its forces are only those within the cell. By the forces that set off that motion, the phonons' mean energy is 60 meV, and so the Huang–Rhys factor is 16. That makes the band 0.56 eV wide at half its height in the cold, and 0.62 eV at 300 K. The two states' parabolas cross 0.19 eV up, which is the classical barrier to capture without light. Any error in HSE06's gap passes into these energies. Stiff modes rule the phonons' mean energy, so the Huang–Rhys factor is a lower bound. This isn't the light of a transition within Pd's own d or f shells, which wasn't calculated. The hole is taken from its band's edge, though by this method it first traps itself in this crystal, by perhaps 0.20 eV, which would lower the zero-phonon line by as much. In our tests of an earlier version of this method in GaN, emission peaks were 0.15 to 0.9 eV too low, or 4 to 26% of its gap.", "Where Pd has a partly filled d or f shell, its levels are less sure, since r²SCAN misplaces such a shell. No run was made at a positive charge, since the search stops where PBEsol shows no level of the defect's own for more holes, so such a state isn't ruled out. That near the conduction-band bottom, and at so high a charge, (−2/−3) may not lie in the gap at all, given the error of the correction for the cell's size. No sure result came of the search for a distortion that traps a hole at a charge of −4, so a lower state at a charge of −3 may have been missed.", "These further numbers aren't settled. At a charge of −3 the search for a trapped hole found one that is bound by 2.81 eV, but its level reached the gap's other edge, where this method can't follow it. The distortion that traps the hole costs 0.38 eV, so that its light would peak at 0.11 eV.", "O₂ is taken as no richer than at 1000 K and 1 bar, and all else is at 0 K. With the Fermi level less than 1.13 eV below the conduction-band bottom its energy is below zero, so it would form until it had pushed the Fermi level back.", "At a charge of −4, where it isn't stable, the last carriers may be the band's own, which only so small a cell holds near the defect. The level (−2/−3) lies inside r²SCAN's own conduction band, and would leave the gap if it moved with that edge to HSE06's. In such a compound of Ti, HSE06's gap may be too wide as well as too narrow, and the levels' depths err with it. The edges' error also passes into the formation energies of charged states, and of those with a shallow or localised carrier.", "The chemical potentials rest on energies at 0 K in r²SCAN, by our DFT code, of the elements, the host and any competing phases, each relaxed within its symmetry and searched for lower magnetic states in small cells. Those phases were picked from lists of known and predicted crystals by earlier calculations and learned potentials' estimates, so one may have been missed. Unmeasured cells that seem to be only the host with a little of the guest weren't counted.", "The potentials depend on a compound of which our lists have no measured structure. If it isn't really so stable, the defect would usually cost less."], "on HSE06": ["Our DFT code then relaxed the perfect cell and six of the defect's structures in HSE06, on the same lattice. The perfect cell's atoms moved by up to 0.03 Å, which gained 0.16 eV, and the defect's structures were given the same moves beforehand. The valence-band top and the gap of 3.35 eV are HSE06's by our DFT code for the crystal's own cell, whose atoms were relaxed likewise, but on a k-mesh and with its symmetry kept. That widened the gap by 0.04 eV.", "At each structure's end our DFT code searched for a lower electronic state, with the net spin free. The atoms were held in that search, so it can miss a state that is lower only once they have moved. For the states that count it found none more than 0.03 eV lower.", "With r²SCAN, VASP also relaxed the states that are stable or nearly so in a larger supercell, of 130 atoms whose images lie 12.6 Å apart, and corrected them likewise. That changed their energies by −0.02 eV at 0, −0.01 eV at −1, +0.03 eV at −2 and +0.10 eV at −3. One more state was run in that cell, but at a charge of −4, a carrier that was held in the first cell didn't stay localised there by our test, which can be too strict, so its energy is less sure. HSE06 wasn't run in that cell, and its energies at those charges are given the same changes. Any other charge takes the change of the nearest one that was repeated.", "As the Fermi level rises through the gap, the defect's charge goes from 0 to −1, then −2, then −3. (0/−1) lies 1.55 eV above the valence-band top and 1.80 eV below the conduction-band bottom. (−1/−2) lies 1.71 eV above the valence-band top and 1.64 eV below the conduction-band bottom. (−2/−3) lies 2.86 eV above the valence-band top and 0.48 eV below the conduction-band bottom. No positive state was found to be stable in the gap.", "Counting from the valence-band top, the study from r²SCAN's energies, in HSE06's gap of 3.31 eV on r²SCAN's structure, has (0/−1) at 1.79 eV; (−1/−2) at 2.05 eV; (−2/−3) at 3.10 eV.", "At a charge of −2, with two unpaired electrons and 68% of the atoms' spin on one Pd, it has 6 O at 2.17 to 2.28 Å, where Ti had 6 O at 1.77 to 2.34 Å. At a charge of −1, with one unpaired electron and 62% of the atoms' spin on one Pd, it has 6 O at 2.03 to 2.30 Å, where Ti had 6 O at 1.77 to 2.34 Å. At a charge of −3, with one unpaired electron and 74% of the atoms' spin on one Pd, it has 6 O at 2.17 to 2.44 Å, where Ti had 6 O at 1.77 to 2.34 Å. At a charge of 0, it has 6 O at 1.96 to 2.11 Å, where Ti had 5 O at 1.77 to 2.00 Å.", "The defect's own relaxation in HSE06 gained 0.05 eV at 0, 0.05 eV at −1, 0.07 eV at −2, 0.17 eV at −3 and 0.41 eV at −4.", "At a charge of −2 the defect can capture a hole from the valence-band top, which frees 1.71 eV. The atoms then move, by 1.5 amu^½ Å in mass-weighted distance, and give 1.05 eV to phonons, so the emission peaks at 0.66 eV. Of that relaxation, 0.26 eV is the correction for the cell's size, mostly for the ions' polarisation beyond it. The motion and its forces are only those within the cell. By the forces that set off that motion, the phonons' mean energy is 76 meV, and so the Huang–Rhys factor is 14. That makes the band 0.67 eV wide at half its height in the cold, and 0.70 eV at 300 K. The two states' parabolas cross 0.10 eV up, which is the classical barrier to capture without light. Any error in HSE06's gap passes into these energies. Stiff modes rule the phonons' mean energy, so the Huang–Rhys factor is a lower bound. This isn't the light of a transition within Pd's own d or f shells, which wasn't calculated. By these energies so much of what the capture frees goes to phonons that it would hardly give light, so its peak and width are only for information. This hybrid's light, as it's calculated here, wasn't checked against measurement.", "Where Pd has a partly filled d or f shell, its levels are less sure, since its starting structures and spins come from semilocal functionals, and a hybrid too can misplace such a shell. No run was made at a positive charge, since the search stops where PBEsol shows no level of the defect's own for more holes, so such a state isn't ruled out. No sure result came of the search for a distortion that traps a hole at a charge of −4, so a lower state at a charge of −3 may have been missed.", "The charge −1 is stable by only 0.08 eV, which is within this method's error, so it may not be stable at all. In such a compound of Ti, HSE06's gap may be too wide as well as too narrow, and the levels' depths err with it."], "on DD-RSH-CAM": ["Our DFT code then relaxed the perfect cell and six of the defect's structures in DD-RSH-CAM, on the same lattice. The perfect cell's atoms moved by up to 0.04 Å, which gained 0.24 eV, and the defect's structures were given the same moves beforehand. The valence-band top and the gap of 4.31 eV are DD-RSH-CAM's by our DFT code for the crystal's own cell, whose atoms were relaxed likewise, but on a k-mesh and with its symmetry kept. That widened the gap by 0.05 eV. DD-RSH-CAM's share of exact exchange falls from 100% at short range to 18% at long range, which is the inverse of the crystal's electronic permittivity, and is half way between at 0.3 Å. Where a band edge is made of d levels whose shell isn't full, DD-RSH-CAM's gap can be far too wide: by 1 to 3 eV in the monoxides from MnO to NiO (Liu et al., 2020, J. Phys.: Condens. Matter 32, 015502). In our tests it is 0.7 eV too wide in TiO₂, whose shell is empty, and in LiCoO₂, whose cobalt has no moment, it is 6.5 eV where HSE06 gives 4.2.", "At each structure's end our DFT code searched for a lower electronic state, with the net spin free. The atoms were held in that search, so it can miss a state that is lower only once they have moved. For the states that count it found none more than 0.03 eV lower.", "With r²SCAN, VASP also relaxed the states that are stable or nearly so in a larger supercell, of 130 atoms whose images lie 12.6 Å apart, and corrected them likewise. That changed their energies by −0.02 eV at 0, −0.01 eV at −1, +0.03 eV at −2 and +0.10 eV at −3. One more state was run in that cell, but at a charge of −4, a carrier that was held in the first cell didn't stay localised there by our test, which can be too strict, so its energy is less sure. DD-RSH-CAM wasn't run in that cell, and its energies at those charges are given the same changes. Any other charge takes the change of the nearest one that was repeated.", "As the Fermi level rises through the gap, the defect's charge goes from 0 to −2, then −3. (0/−2) lies 1.74 eV above the valence-band top and 2.58 eV below the conduction-band bottom. It takes more than one electron at once, but there the charge −1 lies 0.01 eV higher, so near that a negative U isn't shown. (−2/−3) lies 3.44 eV above the valence-band top and 0.87 eV below the conduction-band bottom. No positive state was found to be stable in the gap.", "Counting from the valence-band top, the study from r²SCAN's energies, in HSE06's gap of 3.3 eV, has (0/−1) at 1.79 eV; (−1/−2) at 2.05 eV; (−2/−3) at 3.10 eV. That puts (0/−1) 1.52 eV, (−1/−2) 1.26 eV and (−2/−3) 0.21 eV below HSE06's conduction-band bottom.", "At a charge of −2, with two unpaired electrons and 71% of the atoms' spin on one Pd, it has 6 O at 2.18 to 2.28 Å, where Ti had 6 O at 1.76 to 2.35 Å. At a charge of −3, with one unpaired electron and 77% of the atoms' spin on one Pd, it has 6 O at 2.20 to 2.45 Å, where Ti had 6 O at 1.76 to 2.35 Å. At a charge of 0, it has 6 O at 1.93 to 2.12 Å, where Ti had 5 O at 1.76 to 2.01 Å.", "The defect's own relaxation in DD-RSH-CAM gained 0.06 eV at 0, 0.07 eV at −1, 0.11 eV at −2, 0.32 eV at −3 and 0.78 eV at −4.", "The following capture's numbers are only for information, and aren't settled, since one of its two states isn't counted as stable. At a charge of 0 the defect can capture an electron from the conduction-band bottom, which frees 2.56 eV. The atoms then move, by 2.5 amu^½ Å in mass-weighted distance, and give 1.65 eV to phonons, so the emission peaks at 0.91 eV. Of that relaxation, 0.44 eV is the correction for the cell's size, mostly for the ions' polarisation beyond it. The motion and its forces are only those within the cell. By the forces that set off that motion, the phonons' mean energy is 74 meV, and so the Huang–Rhys factor is 22. That makes the band 0.82 eV wide at half its height in the cold, and 0.87 eV at 300 K. The two states' parabolas cross 0.13 eV up, which is the classical barrier to capture without light. Any error in DD-RSH-CAM's gap passes into these energies. This capture is at the level (0/−1), 1.75 eV above the valence-band top and 2.56 eV below the conduction-band bottom. That isn't among the levels above, since the state at a charge of −1 misses being stable by 0.01 eV where it comes nearest. In that state, with one unpaired electron and 68% of the atoms' spin on one Pd, it has 6 O at 2.03 to 2.31 Å, where Ti had 6 O at 1.76 to 2.35 Å.", "Where Pd has a partly filled d or f shell, its levels are less sure, since its starting structures and spins come from semilocal functionals, and a hybrid too can misplace such a shell. No run was made at a positive charge, since the search stops where PBEsol shows no level of the defect's own for more holes, so such a state isn't ruled out. No sure result came of the search for a distortion that traps a hole at a charge of −4, so a lower state at a charge of −3 may have been missed."]}, "run_times": ["HSE06 single point, with a search for lower states, in our DFT code, 2 runs (60 atoms): 219 to 565 s each on 8 vCPUs (AMD EPYC, Intel Xeon).", "HSE06 relaxation, with a search for lower states, in our DFT code, 7 runs (60 atoms): 163 to 1,514 s each on 8 vCPUs (AMD EPYC, Intel Xeon).", "HSE06 band edges of the host in our DFT code (5 atoms): 8 s on 16 vCPUs (AMD EPYC).", "HSE06 relaxation of the host's own cell in our DFT code (5 atoms): 14 s on 8 vCPUs (AMD EPYC).", "HSE06 band edges of the host in our DFT code (5 atoms): 40 s on 8 vCPUs (Intel Xeon).", "DD-RSH-CAM single point, with a search for lower states, in our DFT code, 2 runs (60 atoms): 339 to 1,328 s each on 8 vCPUs (AMD EPYC, Intel Xeon).", "DD-RSH-CAM relaxation, with a search for lower states, in our DFT code, 7 runs (60 atoms): 299 to 2,483 s each on 8 vCPUs (AMD EPYC, Intel Xeon).", "DD-RSH-CAM band edges of the host in our DFT code (5 atoms): 9 s on 16 vCPUs (AMD EPYC).", "DD-RSH-CAM relaxation of the host's own cell in our DFT code (5 atoms): 21 s on 8 vCPUs (AMD EPYC).", "DD-RSH-CAM band edges of the host in our DFT code (5 atoms): 21 s on 8 vCPUs (AMD EPYC).", "HSE06 single point of a reference in our DFT code, 2 runs (1 to 2 atoms): 21 to 37 s each on 8 vCPUs (AMD EPYC).", "r²SCAN single point, with a search for lower states, in our DFT code, 5 runs (60 atoms): 29 to 110 s each on 8 vCPUs (AMD EPYC, Intel Xeon).", "r²SCAN single point of a reference in our DFT code, 2 runs (1 to 2 atoms): 3 to 6 s each on 8 vCPUs (AMD EPYC).", "G₀W₀ of the host in our DFT code (5 atoms): 9 s on 16 vCPUs (AMD EPYC).", "G₀W₀ of a doped supercell in our DFT code (60 atoms): 125 s on 16 vCPUs (Intel Xeon)."]}